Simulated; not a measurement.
{"formula": "In", "space_group": "I4/mmm", "property": "the elastic constants, and the bulk, shear and Young's moduli", "method": {"name": "small strains, starting from the crystal as relaxed in RPBE", "program": "our DFT code", "run_in": "RPBE", "as_run": ["Our DFT code strained the relaxed crystal, in RPBE."], "in_general": "The cell is strained slightly along each independent direction, its atoms are relaxed, and the elastic constants are read from the stresses, in the ground state's own method and magnetic order. The moduli are Hill's means for a dense polycrystal at 0 K. They say how a perfect crystal gives at first, and nothing of when it yields or breaks. Our DFT code, VASP or ABINIT gives the forces and stresses, and our own scripts fit the constants to them. Outside our DFT code they also relax the atoms, and they correct VASP's stress for its cutoff."}, "notes": ["Our DFT code strained the relaxed crystal, in RPBE."], "structure": {"cell": {"a": 3.386, "c": 5.022}, "sites": [["In", "2a", 0, 0, 0]], "relaxed_in": "RPBE", "starting_structure": "a measured one from the Crystallography Open Database"}, "values": {"bulk_modulus_in_GPa": 31, "shear_modulus_in_GPa": 4, "Young's_modulus_in_GPa": 12}, "notes_on_the_results": {"notes": ["Elastic constants in GPa (atoms relaxed under strains of about 2%, x along a and y in the plane of a and b): C₁₁ = 39.6, C₁₂ = 22.7, C₁₃ = 29.6, C₃₃ = 33.8, C₄₄ = 4.9, C₆₆ = 2.8.", "A polycrystal, by Hill's mean: bulk modulus 30.7 GPa, shear modulus 4.1 GPa, Young's modulus 11.7 GPa, Poisson's ratio 0.44."]}, "run_times": {"this_calculation": ["Our DFT code, RPBE relaxation in a fixed cell for the elastic constants, 2 runs (1 atom, 24×24×24 k-mesh, 1 step): 4 to 5 s each on 16 vCPUs (Intel Xeon).", "Our DFT code, RPBE relaxation in a fixed cell for the elastic constants, 2 runs (1 atom, 24×24×24 k-mesh, 1 step): 11 s each on 4 vCPUs (Intel Xeon).", "Together these used 3.9 vCPU-minutes."]}}